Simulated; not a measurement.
{"film": "amorphous In–Ga–Zn oxide (In:Ga:Zn = 2:1:3)", "defect": "one added H", "method": "Plane-wave PAW DFT in VASP 6.6.1, with the potentials In_d, Ga_d_GW, Zn, O and H, at 450 eV, in a periodic amorphous cell of about 72 metal atoms, made self-consistent at the one k-point (¼, ¼, ¼). Each run begins with a rough one in PBEsol, which in a charged cell gives a BRMIX warning, as it starts from neutral atoms. Every run is a single point at a structure that r²SCAN relaxed in our DFT code, in a cell that a learned potential had quenched. A defect's structure is a minimum from a search about one site. It needn't be the lowest there, nor its charge the stable one. The cell has one defect for about 100 O, and a uniform background cancels any charge. Its O are matched to the perfect film's by the least movement, which also names any vacant site, and a distance from the defect is from the nearest of that site and its H. The O K edge is the absorption of X-rays by one O's 1s electron, in the dipole approximation, as the mean of three polarisations. The cell is made self-consistent, without spin, with a whole 1s electron or half of one taken from that O and from the cell, in the meta-GGA r²SCAN or LAK. With that density held, the empty levels are found at four special k-points. A line's energy is its level, plus the cost in total energy of the whole hole in the same functional, plus one constant for each method, which puts crystalline ZnO's highest peak at 537.6 eV, the median of seven published spectra, which span 1.1 eV. Lines are Gaussians, 1 eV wide at half height, and there are no vibrations or excitations of a second electron. Everything is for 528 to 548 eV. The edge is where the cross-section first reaches 0.25 Mb, the mean energy is weighted by it, and a peak is a maximum that stands out by 3% of the highest. An initial-state shift is the depth of r²SCAN's 1s level with no hole, less the mean in the perfect cell. For that, the levels of the half of the atoms that lie furthest from the defect are aligned with the perfect cell's. The O is the hydroxyl's, or at a vacancy the one within 4 Å whose level the vacancy changes most, up or down. It's compared with the O at the same site of the perfect film. A film's spectrum would be the mean over all its O. The initial-state shifts aren't corrected for the charged defect's periodic images or background. In, Ga and Zn count as bonded to O within 2.65, 2.35 and 2.5 Å, and to H within 2.45, 2.2 and 2.25, and H to O within 1.3.", "film's_making": "The film is modelled by 7 cubic, periodic and stoichiometric cells of 162 atoms, with no surface and no hydrogen of their own. A learned potential cooled each from a melt, at 10 K/ps from 1,900 to 700 K, at no pressure. 3 more of this film's cells were dropped for beginning to crystallise. r²SCAN relaxed the cells to zero pressure, though a cube keeps a shear stress of about 1 GPa, and aged them: it put a vacancy (neutral, and +2) or a proton at each O, or a hydride beside each metal atom, relaxed, undid that and relaxed again, and kept any form that was over 0.04 eV lower with no O–O or metal–metal bond. A wider search can still find lower ones. A sputtered or ALD film isn't made so, and its structure may differ.", "known_errors": "At three sites in r²SCAN with a whole hole, a 3×3×3 mesh in place of the four k-points changed the cross-section by 1% on average, and moved the edge and peaks by at most 0.1 eV, though a faint peak can come or go. No larger cell was tried, and no second code has repeated a spectrum.", "lab_check": "Six measured peaks of crystalline β-Ga₂O₃, In₂O₃ and Mg(OH)₂ were compared with our nearest ones. On the scale that we had fixed beforehand, from the highest peaks of ZnO and MgO, r²SCAN's with a whole hole were 1.0 eV off on average, or 30% of the peaks' spacing, which misses our bar of 15%. That matched different peaks of MgO, so after seeing the spectra we set the scale here on ZnO alone. On it the miss is 0.5 eV (15%) with a whole hole in either functional, which is no fresh test. Half a hole does as well on the oxides, but gives no separate first peak in the hydroxide. The heights weren't checked, and we found no measured spectrum of a film like these or of a defect.", "series": "O K edges: added H atoms in amorphous In–Ga–Zn oxide (In:Ga:Zn = 2:1:3)", "cell": {"name": "cell 6, site 121", "atoms_with_no_defect": "In24 Ga12 Zn36 O90", "side_Å": 12.56, "film's_density_g/cm³": 6.06}, "charge": "+1", "hydrogen_is": "a hydroxyl", "atoms_within_4_Å_of_the_defect_or_described_below,_by_their_numbers_in_this_cell,_xyz_in_Å": "H 162: 0.00 0.00 0.00; O 126: 0.32 0.40 0.83; O 103: 1.27 -1.49 -1.05; Zn 68: -0.63 2.22 0.78; O 84: -1.52 -0.76 -1.82; In 21: -0.88 -0.79 2.24; Zn 57: 0.30 -0.66 -2.55; In 1: 2.64 -0.29 0.23; O 133: -2.44 -0.01 1.10; Ga 31: 0.37 -2.94 -0.31; O 90: 2.45 1.70 -0.47; O 113: -0.35 -2.67 1.38; O 130: -1.11 2.63 -1.09; In 6: -1.93 1.31 -2.40; O 148: 0.09 1.12 -3.29; O 121: 2.57 -1.72 1.72; In 3: -3.37 -1.09 -0.36; In 2: 2.01 1.79 -2.53; O 122: 0.89 3.10 1.86; O 86: 0.63 -0.54 3.72; O 143: -0.96 1.49 3.54; O 97: -1.15 -3.65 -1.14", "about_this_form": ["The film doesn't go back once this defect is undone, so its changes include a lasting rearrangement."], "O": "atom 126", "is": "a hydroxyl's O", "neighbours_(and_how_many_O_each_metal_has)": "Zn at 2.05 Å (4 O), In at 2.20 Å (6 O), In at 2.50 Å (6 O); H at 0.970 Å", "from_the_defect_Å": 0.97, "in_the_perfect_film": "Zn at 1.96 Å (4 O), In at 2.09 Å (5 O), In at 2.13 Å (6 O), In at 2.40 Å (6 O)", "moved_from_there_Å": 0.65, "initial-state_shift_in_r²SCAN_eV": 0.77, "of_which_the_change_from_the_perfect_film_eV": 1.08, "absorption_in_the_perfect_film": {"cross-section_in_Mb_at_every_0.5_eV_from_528_eV": {"r²SCAN, whole hole": "0.00 0.00 0.00 0.00 0.00 0.02 0.07 0.17 0.37 0.61 0.76 0.71 0.61 0.67 0.78 0.86 0.96 0.95 0.92 0.91 0.83 0.73 0.68 0.62 0.50 0.39 0.36 0.34 0.34 0.35 0.32 0.30 0.30 0.29 0.28 0.31 0.35 0.38 0.40 0.41 0.39", "r²SCAN, half a hole": "0.00 0.00 0.00 0.00 0.02 0.06 0.13 0.26 0.43 0.63 0.70 0.59 0.58 0.69 0.75 0.89 1.08 1.13 1.13 1.07 1.01 1.01 0.97 0.80 0.62 0.53 0.49 0.46 0.46 0.42 0.38 0.36 0.35 0.33 0.35 0.39 0.41 0.44 0.45 0.42 0.41", "LAK, whole hole": "0.00 0.00 0.00 0.00 0.00 0.02 0.08 0.19 0.39 0.60 0.74 0.69 0.60 0.69 0.80 0.89 0.96 0.91 0.87 0.85 0.77 0.67 0.64 0.59 0.48 0.38 0.35 0.33 0.33 0.33 0.31 0.29 0.30 0.30 0.29 0.31 0.35 0.37 0.39 0.40 0.38"}, "peaks_in_eV_(and_Mb)": {"r²SCAN, whole hole": "533.1 (0.77), 536.2 (0.97)", "r²SCAN, half a hole": "532.9 (0.70), 536.4 (1.13), 546.9 (0.45)", "LAK, whole hole": "533.1 (0.75), 536.0 (0.96)"}, "edge_eV": {"r²SCAN, whole hole": 531.71, "r²SCAN, half a hole": 531.48, "LAK, whole hole": 531.67}, "mean_energy_eV": {"r²SCAN, whole hole": 538.43, "r²SCAN, half a hole": 538.59, "LAK, whole hole": 538.39}}, "absorption_with_the_defect": {"cross-section_in_Mb_at_every_0.5_eV_from_528_eV": {"r²SCAN, whole hole": "0.00 0.00 0.00 0.00 0.00 0.00 0.00 0.00 0.02 0.07 0.17 0.34 0.59 0.89 1.21 1.32 1.22 1.11 0.95 0.86 0.80 0.75 0.75 0.78 0.73 0.64 0.63 0.60 0.52 0.46 0.42 0.37 0.36 0.36 0.36 0.34 0.34 0.34 0.33 0.34 0.37", "r²SCAN, half a hole": "0.00 0.00 0.00 0.00 0.00 0.00 0.00 0.01 0.03 0.08 0.17 0.30 0.45 0.55 0.66 0.83 1.05 1.04 1.07 1.13 1.06 0.97 0.98 1.00 0.96 0.91 0.89 0.80 0.71 0.65 0.56 0.49 0.47 0.46 0.42 0.39 0.38 0.38 0.39 0.41 0.43", "LAK, whole hole": "0.00 0.00 0.00 0.00 0.00 0.00 0.00 0.00 0.03 0.08 0.17 0.34 0.59 0.92 1.26 1.37 1.21 1.10 0.93 0.81 0.76 0.71 0.70 0.74 0.71 0.62 0.59 0.59 0.53 0.46 0.42 0.37 0.35 0.35 0.36 0.34 0.33 0.33 0.32 0.32 0.35"}, "peaks_in_eV_(and_Mb)": {"r²SCAN, whole hole": "535.4 (1.33), 539.5 (0.78)", "r²SCAN, half a hole": "536.2 (1.07), 537.5 (1.13), 539.5 (1.00)", "LAK, whole hole": "535.4 (1.39), 539.6 (0.74)"}, "edge_eV": {"r²SCAN, whole hole": 533.26, "r²SCAN, half a hole": 533.33, "LAK, whole hole": 533.28}, "mean_energy_eV": {"r²SCAN, whole hole": 539.05, "r²SCAN, half a hole": 539.7, "LAK, whole hole": 539.0}}, "change_from_the_perfect_film_eV": {"edge": {"r²SCAN, whole hole": 1.55, "r²SCAN, half a hole": 1.85, "LAK, whole hole": 1.61}, "mean energy": {"r²SCAN, whole hole": 0.62, "r²SCAN, half a hole": 1.11, "LAK, whole hole": 0.61}}, "run_times": ["r²SCAN ground state, with core levels and field gradients, in VASP, 2 runs (162 to 163 atoms): 576 to 612 s each on 16 vCPUs (Intel Xeon).", "r²SCAN single point with a core hole, and its absorption at that density, in VASP, 2 runs (162 to 163 atoms): 1,628 to 1,902 s each on 16 vCPUs (AMD EPYC).", "r²SCAN single point with half a core hole, and its absorption at that density, in VASP, 2 runs (162 to 163 atoms): 1,632 to 2,238 s each on 16 vCPUs (AMD EPYC).", "LAK single point with a core hole, and its absorption at that density, in VASP, 2 runs (162 to 163 atoms): 1,913 to 2,944 s each on 16 vCPUs (Intel Xeon).", "LAK ground state, with core levels and field gradients, in VASP, 2 runs (162 to 163 atoms): 677 to 703 s each on 16 vCPUs (AMD EPYC)."]}